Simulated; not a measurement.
{"material": "A free film of polar orthorhombic (Pca2₁) Hf0.5Zr0.5O2 with (001) faces, 6 layers of cations thick, at its crystal's own lattice, with 2 × (OH⁻ added on the polarisation's positive face and H⁺ added on its negative one) in the cell", "series": ["A free film of polar orthorhombic (Pca2₁) Hf0.5Zr0.5O2 with (001) faces, 6 layers of cations thick, at its crystal's own lattice. What changes is what cancels the polarisation's bound charge.", "A free film of polar orthorhombic (Pca2₁) Hf0.5Zr0.5O2 with (001) faces, 6 layers of cations thick, at its crystal's own lattice, with n × (OH⁻ added on the polarisation's positive face and H⁺ added on its negative one) in the cell. What changes is the number n.", "A free film of a compound in the phase polar orthorhombic (Pca2₁) with (001) faces, 6 layers of cations thick, at its crystal's own lattice, with 2 × (OH⁻ added on the polarisation's positive face and H⁺ added on its negative one) in the cell. What changes is the compound."], "method": "Plane-wave PAW DFT in VASP 6.6.1, with static nuclei and a 600 eV cutoff, on a neutral periodic film of Zr6Hf6O26H4 with 14 Å of vacuum and a dipole correction. It was cut from the crystal's r²SCAN+rVV10 structure (indexed on a cell of 5.249, 5.038 and 5.061 Å at 90.0°, 90.0° and 90.0°), with a face of 5.038 × 5.249 Å at 90.0°. Hf and Zr fill alternate planes, which cross the film. Energies are on a 2×2 k-mesh that is shifted off Γ. Levels are on a 2×2 one with Γ, which can miss a band's edge, and so are HSE06's energies, as differences from r²SCAN+rVV10's. One-shot HSE06 is HSE06's energy and levels on r²SCAN+rVV10's orbitals, without self-consistency. There is no vibrational energy, substrate or electrode. The learned potential PET-MAD, with an electrostatic term of ours, relaxed 882 arrangements of a face on 1 cut of the crystal, with the inside held, and then 68 whole films. With its steps, r²SCAN+rVV10 relaxed 4 structures, and this is the lowest. The others ended +0.01, +0.02 and +0.04 eV from it. One that only DFT keeps may have little or no barrier against leaving its phase. No larger cell was searched, and no other phase unless the film fell into it. Every atom was free, with no symmetry. The other functionals' values are single points on that structure and on its crystal's. By our own marks, a film keeps its phase if at most a twentieth of its middle layers' bonds break, as few are new, and as vectors they lie within 0.35 Å of the crystal's on average. A bond that moves by over 1.2 Å counts as broken.", "known_errors": ["We have no measured energy for this sort of ending.", "The crystals' ionisation energies in HSE06, one-shot or self-consistent, against 9 from photoemission on oxides and GaN: 7% off on average (our mark is 10%), and 3 are too large in size; the changes between them are 71% off (mark 50%), and 24 of 27 go the right way. This missed our marks.", "A search with twice the effort, from another seed, found a lower form, by over 0.02 J/m², in 3 of 34 films with an ending or moved ions that keep their phase. The largest gain was 0.09 J/m², or 8% of their mean surface energy.", "The records give the forms so found, but a film with no such start may have missed as much.", "With hydrogen on the faces, the levels depend on which of several nearly tied arrangements is lowest. In 33 of our first 94 watered films with several forms, those within 0.1 eV of each other differed by over 0.5 eV in the vacuum's step, and by up to 1.9 eV, or 30% of an ionisation energy.", "In PBEsol, Quantum ESPRESSO's energies for each area differ from VASP's by 1.1% on average, in 82 of our bare films.", "On average over the 306 of our bare Hf0.5Zr0.5O2 films that had both, one-shot HSE06 differs from self-consistent HSE06 by 0.2% in the energy for each area, +0.05 eV (+0.6%) in the ionisation energy and +0.13 eV (+2.4%) in the gap."], "doubts": ["Some of these results are doubtful; see the notes after them."], "thickness_at_the_crystal's_density_nm": 1.52, "r²SCAN+rVV10_phase": "Of the 42 bonds that its middle has as cut, it has broken 6, and it has made 3 new. As vectors they lie 0.54 Å from the crystal's. The coordination there is 6.7. So it has left its phase, as it was cut. Of the compound's crystals that we calculated, each turned and strained to fit, the nearest to its middle is monoclinic (P2₁/c), with the atoms a root-mean-square 0.02 Å off, and the next is non-polar orthorhombic (Pbcn), at 0.41 Å.", "energies": {"about": "The film's energy over that of its crystal and the gases, for the area of its two faces, so it's their mean. The cell takes up 2 H2O, as free molecules at 0 K.", "excess_energy_J_per_m2": {"r²SCAN+rVV10": 0.456, "r²SCAN": 0.261, "PBEsol": 0.213, "LDA": 0.212, "one-shot HSE06": 0.216, "HSE06": 0.21, "spread_as_percent_of_the_main_value": 54}, "the_compound's_usual_phase": "monoclinic (P2₁/c)", "the_film's_energy_over_that_phase's_crystal_and_the_gases_meV_per_cation": {"r²SCAN+rVV10": 164.8, "r²SCAN": 127.0, "PBEsol": 114.3, "LDA": 102.1, "one-shot HSE06": 126.1, "HSE06": 124.8}, "its_own_crystal's_part_of_that_meV_per_cation": {"r²SCAN+rVV10": 39.3, "r²SCAN": 55.3, "PBEsol": 55.8, "LDA": 43.9, "one-shot HSE06": 66.7, "HSE06": 67.1}, "energy_of_the_change_from_the_bare_film_eV": {"for": "each pair of charges", "r²SCAN+rVV10": -2.184, "r²SCAN": -2.002, "PBEsol": -1.984, "LDA": -2.508, "one-shot HSE06": -1.809, "HSE06": -1.815, "methods_agree_on_the_sign": "yes"}}, "r²SCAN+rVV10_stress": {"about": "The film's stress beyond its crystal's, as the mean of its two faces. It's positive where a face would shrink, and x is along the cell's first axis.", "excess_stress_N_per_m": {"xx": -1.8, "yy": 1.94, "xy": -0.38}}, "r²SCAN+rVV10_polarisation": {"the_crystal's_bound_charge_by_formal_charges": "0.91 e on each face of the cell (55 μC/cm²), positive on the bottom", "opposite_charge_of_the_moved_ions_e": 2}, "levels_eV": {"the_top's_vacuum_over_the_bottom's": {"r²SCAN+rVV10": 0.0, "r²SCAN": 0.0, "PBEsol": 0.0, "LDA": 0.0, "HSE06": 0.0}, "about_the_edges": "Against the vacuum beside each face. The film's own edges are its last filled and first empty levels, wherever in the film they lie.", "the_film's_own_edges": {"r²SCAN+rVV10": {"top": {"ionisation_energy": 7.2, "electron_affinity": 2.76}, "bottom": {"ionisation_energy": 7.2, "electron_affinity": 2.76}, "gap": 4.44}, "one-shot HSE06": {"top": {"ionisation_energy": 7.96, "electron_affinity": 2.31}, "bottom": {"ionisation_energy": 7.96, "electron_affinity": 2.31}, "gap": 5.65}, "HSE06": {"top": {"ionisation_energy": 7.95, "electron_affinity": 2.4}, "bottom": {"ionisation_energy": 7.95, "electron_affinity": 2.4}, "gap": 5.55}}}, "r²SCAN+rVV10_structure": {"about": "Coordinations are Hoppe's effective ones, with their weighted bond lengths. An anion's charge is Bader's, with its hydrogens'. A face's anions are those down to 1.2 Å under its outer layer of cations.", "space_group_within_0.05_A": "P-1", "its_cut_leaves_two_like_faces": false, "the_crystal": {"coordination": 6.8, "bond_A": 2.139, "bader_charge_e": 2.67, "anions": ["4 O on 3 cations at 2.11 Å, -1.33 e", "4 O on 4 cations at 2.18 Å, -1.34 e"]}, "layers_of_cations_from_the_top": {"coordination": [6.2, 6.6, 6.7, 6.7, 6.6, 6.2], "bond_A": [2.115, 2.13, 2.133, 2.133, 2.13, 2.115], "bader_charge_e": [2.64, 2.66, 2.66, 2.66, 2.66, 2.64]}, "spacings_between_them_A": [2.632, 2.606, 2.62, 2.606, 2.631], "their_changes_from_the_crystal's_percent": [4.0, 3.0, 3.5, 3.0, 4.0], "each_face's_anions_and_any_foreign_ones_inside": {"top": ["1 O on 2 cations at 1.99 Å, -1.24 e", "1 O on 3 cations at 2.12 Å, -1.32 e", "2 OH on 2 cations at 2.17 Å, -0.68 e"], "bottom": ["1 O on 2 cations at 1.99 Å, -1.24 e", "1 O on 3 cations at 2.12 Å, -1.32 e", "2 OH on 2 cations at 2.17 Å, -0.68 e"]}, "cell_A": [[5.038, 0.0, 0.0], [-0.002, 5.249, 0.0], [0.0, 0.0, 30.7]], "fractional_positions": {"H": "0.4411 0.6329 0.7719; 0.9745 0.9811 0.7483; 0.0116 0.0212 0.2517; 0.5449 0.3692 0.2281", "O": "0.3315 0.7538 0.7568; 0.2269 0.2590 0.7483; 0.8533 0.8654 0.7330; 0.7309 0.3518 0.7014; 0.3804 0.7695 0.6728; 0.2830 0.2474 0.6650; 0.9318 0.6677 0.6444; 0.8123 0.1619 0.6131; 0.4643 0.7452 0.5885; 0.3625 0.2595 0.5811; 0.0105 0.8437 0.5580; 0.8903 0.3430 0.5279; 0.5448 0.7634 0.5036; 0.4415 0.2386 0.4964; 0.0959 0.6590 0.4721; 0.9758 0.1585 0.4420; 0.6238 0.7427 0.4189; 0.5220 0.2569 0.4115; 0.1741 0.8403 0.3869; 0.0544 0.3345 0.3556; 0.7032 0.7548 0.3350; 0.6058 0.2325 0.3272; 0.2552 0.6504 0.2987; 0.1327 0.1368 0.2670; 0.7591 0.7432 0.2517; 0.6545 0.2484 0.2432", "Hf": "0.4891 0.0485 0.7169; 0.1559 0.9605 0.6204; 0.6659 0.0444 0.5495; 0.3204 0.9577 0.4505; 0.8305 0.0416 0.3796; 0.4969 0.9536 0.2831", "Zr": "0.0857 0.5366 0.7096; 0.5955 0.4656 0.6347; 0.2360 0.5438 0.5359; 0.7501 0.4583 0.4641; 0.3909 0.5364 0.3653; 0.9001 0.4656 0.2904"}}, "notes_on_the_results": {"doubts": ["This film has left the phase that it was cut from, so its values are those of what it became, and its energy for each area isn't that phase's surface energy. ", "The bare film leaves this phase, so the energy of the change from it includes that, and is only rough. "]}, "run_times": ["a crystal's r²SCAN+rVV10 relaxation in VASP, with steps from PET-MAD, 6 runs (12 to 24 atoms): 219 to 776 s each on 16 vCPUs (AMD EPYC, Intel Xeon).", "a search of the faces with the learned potential PET-MAD, 5 runs (36 to 42 atoms): 232 to 459 s each on 16 vCPUs (AMD EPYC, Intel Xeon).", "a film's r²SCAN+rVV10 relaxation in VASP, with steps from PET-MAD, 16 runs (36 to 42 atoms): 359 to 4,136 s each on 16 vCPUs (AMD EPYC, Intel Xeon).", "relaxations with the learned potential PET-MAD, 3 runs (36 to 42 atoms): 49 to 91 s each on 8 vCPUs (AMD EPYC, Intel Xeon).", "a film's single points in VASP, in r²SCAN+rVV10, r²SCAN, PBEsol and the LDA, with Bader's charges by critic2, 2 runs (36 to 42 atoms): 469 to 1,203 s each on 16 vCPUs (Intel Xeon).", "a film's one-shot HSE06 single point in VASP, after one in r²SCAN+rVV10, 2 runs (36 to 42 atoms): 390 to 391 s each on 16 vCPUs (AMD EPYC, Intel Xeon).", "a film's HSE06 single point in VASP, after one in r²SCAN+rVV10, 2 runs (36 to 42 atoms): 2,094 to 3,916 s each on 32 vCPUs (AMD EPYC).", "a crystal's single points in VASP, in r²SCAN+rVV10, r²SCAN, PBEsol and the LDA, with Bader's charges by critic2 (12 atoms): 192 s on 8 vCPUs (AMD EPYC).", "a crystal's one-shot HSE06 single point in VASP, after one in r²SCAN+rVV10, 3 runs (12 atoms): 125 to 210 s each on 8 vCPUs (AMD EPYC).", "a crystal's HSE06 single point in VASP, after one in r²SCAN+rVV10 (12 atoms): 576 s on 16 vCPUs (Intel Xeon).", "a crystal's single points in VASP, in r²SCAN+rVV10, r²SCAN, PBEsol and the LDA, with Bader's charges by critic2, 2 runs (12 atoms): 215 to 322 s each on 16 vCPUs (AMD EPYC).", "a crystal's HSE06 single point in VASP, after one in r²SCAN+rVV10, 2 runs (12 atoms): 929 to 1,308 s each on 32 vCPUs (AMD EPYC).", "a molecule's r²SCAN+rVV10 relaxation in VASP, and its single points in the other functionals (3 atoms): 457 s on 16 vCPUs (AMD EPYC)."]}